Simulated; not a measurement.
{"property": "hyperfine couplings of a paramagnetic defect, as ESR and ENDOR would see them", "host": "monoclinic ZrO₂", "formula": "ZrO2", "defect": "F on a site of O next to N on a site of O", "symbol": "F_O–N_O", "charge": 1, "spin_S": "1/2", "lies_on": "site 2 of O's 2 kinds (3 Zr at a mean 2.09 Å in the crystal) and site 2 of O's 2 kinds (3 Zr at a mean 2.09 Å in the crystal)", "method": "Every coupling is calculated by DFT, and not measured, in the plane-wave PAW program VASP 6.6.1 (a patched build), with the tensors as in Szász, Hornos, Marsman and Gali (Phys. Rev. B 88, 075202). Each is under its method's name: the screened hybrid HSE06; DD-PBE0, an unscreened hybrid with a share of 1/ε∞ = 0.206 of exact exchange (with ε∞ from r²SCAN in our DFT code); the meta-GGA r²SCAN; or the GGA PBEsol. With less exact exchange a trapped carrier tends to spread further. The cell has 144 sites, on r²SCAN's lattice from our DFT code, with the Γ point alone, a cutoff of 400 eV and the PAW files F, N, O and Zr_sv_GW. The starting structure and the spin came from an earlier search over sites, shapes and spins, in r²SCAN and HSE06 in our DFT code. HSE06 relaxed it at that spin, aiming at forces under 0.05 eV/Å. Each method was then made self-consistent at that one structure and spin, from HSE06's orbitals. The contact term includes VASP's perturbative term for the core's polarisation at F, N and O, which VASP finds with a GGA's potential in every method. It leaves out the frozen core's polarisation at Zr. The calculation is scalar-relativistic, with no spin–orbit coupling, and so has no g shift and no orbital term. It has no vibrations either. Nuclear spins, moments and abundances are from EasySpin's table, after Stone (IAEA INDC(NDS)-0658 and 0650).", "lab_check": "For nuclei other than transition-metal guests' own, the method passed its check against 73 measured couplings of 45 centres: HSE06's median error in a coupling's size was 7%, with 65 within 30%. DD-PBE0's was 7%, r²SCAN's 10% and PBEsol's 19%. HSE06's median error in 16 measured quadrupole couplings' sizes was 8%, and 58 of 71 centres had the point group of their source's model. Signs weren't checked, and many of the measured values were read from abstracts or from others' tables. Another 8 measured centres have no finished calculation.", "known_error": "In tests in HSE06 on a few centres, the largest coupling of the atom with the most spin changed by up to 7% in a cell twice as large (5 centres, in SiC, AlN, Si₃N₄ and HfO₂), by up to 3% with a higher cutoff and finer grids (9 centres), and by under 1% when relaxed further (10). In the first two of those tests, weaker couplings changed by up to 11% and 6%. All of those were at the Γ point. For five more centres in smaller cells of InGaZnO₄, In₂O₃ and ZnO, three of them at a mean-value point, the higher cutoff and finer grids changed none by over 4%. In narrower gaps the spin reaches further, and the errors are larger: for Se⁺ in Si, in PBEsol, 512 sites on a mesh changed the nearest Si's coupling by about 20%, and a weaker one by over a factor of two. Each PAW file was tested on a few small radicals or free ions, against all-electron X2C in PySCF in the same functional, with the coupling's operator by our own code. Each isotope below has VASP's error in a for the worst test with s-like spin, and for the worst with pure p or d spin, whose a comes from polarisation alone, where there was such a test. Those errors are percentages of the all-electron HSE06 value, and a positive one lies on the side away from zero. With p or d spin, much of r²SCAN's and PBEsol's difference from HSE06 in a is this error in the core's treatment, so b and the atoms' spins compare the functionals more fairly. The field gradients weren't tested in that way. Quadrupole couplings of B, Zn, Ga, Ge and In may be somewhat off. Searching 61 defects again, with three times the random moves, found a lower state at 7 of their 183 stable charges (4%).", "definitions": "Couplings are for H = S·A·I, with the state's whole spin S, and include the sign of the isotope's magnetic moment. The isotropic part a is the contact term. The axial part b is half of the dipolar principal value of largest size, so an axial tensor has a + 2b along its axis and a − b across it. At g = 2, 28.0 MHz splits a line by 1 mT. Vzz is the electric field gradient's principal value of largest size, and η is |Vxx − Vyy|/|Vzz|. In the methods other than HSE06, b and Vzz are from the principal values whose axes lie nearest to HSE06's. An atom's spin is the net spin, in electrons, of all the space that is nearer to it than to any other atom, so a vacancy's is shared among its neighbours. The parts by angular momentum are those within its PAW sphere, which misses much of a diffuse orbital and can take in some of a neighbour's. Places are in Å from the defect's middle. They and the axes are in the Cartesian frame of the primitive cell below. A small v is a vacancy.", "notes": ["In the search this charge was never the lowest, at any Fermi level in the gap, so it would be seen only out of equilibrium, as after light or irradiation.", "A small a of Zr is rough, and wasn't used in finding the point group. The couplings were calculated with VASP's fine grid doubled. "], "structure_in_HSE06": {"in_words": "One F lies on a 3-fold site of O, with 3 Zr at 2.17 to 2.35 Å, 4 O at 2.52 to 2.80 Å and 1 N at 2.60 Å. One N lies on a 3-fold site of O, with 3 Zr at 2.13 to 2.20 Å, 1 F at 2.60 Å and 2 O at 2.62 to 2.73 Å. Those two atoms are 2.60 Å apart.", "atoms_as_element_x_y_z_spin": ["F 0.45 0.90 -0.82 0.00", "N -0.45 -0.90 0.82 0.85", "Zr 1.33 0.18 1.23 -0.01", "Zr -1.71 -2.46 1.60 0.01", "Zr 1.75 2.48 -1.55 0.00", "Zr -1.38 -0.30 -1.08 -0.01", "O 2.73 1.35 0.13 0.00", "O -2.86 -1.39 -0.08 0.01", "O 0.91 1.69 -3.35 0.00", "O -0.06 -1.71 -1.76 0.04", "O -0.03 3.46 -1.77 0.00", "O 0.05 1.65 1.85 0.03", "O -0.93 -1.77 3.49 0.01", "O 0.03 -3.53 1.88 0.02", "O -1.93 1.23 -2.46 0.00", "O 2.31 -1.34 -0.06 0.02", "O -2.33 1.28 0.18 0.02", "O 1.94 -1.29 2.58 0.00"]}, "spin_on_all_atoms_by_element": {"HSE06": {"F": 0.0, "N": 0.85, "O": 0.15, "Zr": -0.01}, "DD-PBE0": {"F": 0.0, "N": 0.85, "O": 0.16, "Zr": -0.01}, "r²SCAN": {"F": 0.0, "N": 0.83, "O": 0.18, "Zr": -0.01}, "PBEsol": {"F": 0.0, "N": 0.77, "O": 0.23, "Zr": 0.0}}, "isotopes": {"¹⁴N": {"I": "1", "γ/2π_MHz/T": 3.078, "Q_barn": 0.02044, "natural_abundance_percent": 99.632, "tests_on_radicals": {"with s-like spin": {"all_electron_a_in_HSE06_MHz": 127, "VASP's_error_percent": {"HSE06": 2, "r²SCAN": 13, "PBEsol": 5}}, "with pure p spin": {"all_electron_a_in_HSE06_MHz": 26.2, "VASP's_error_percent": {"HSE06": 6, "r²SCAN": 67, "PBEsol": 22}}, "VASP's_error_in_b_in_HSE06_percent": 3}}, "¹⁹F": {"I": "1/2", "γ/2π_MHz/T": 40.078, "natural_abundance_percent": 100.0, "tests_on_radicals": {"with s-like spin": {"all_electron_a_in_HSE06_MHz": 999, "VASP's_error_percent": {"HSE06": -1, "r²SCAN": 7, "PBEsol": 0}}, "with pure p spin": {"all_electron_a_in_HSE06_MHz": 153, "VASP's_error_percent": {"HSE06": 32, "r²SCAN": 205, "PBEsol": 59}}, "VASP's_error_in_b_in_HSE06_percent": 1}}, "¹⁷O": {"I": "5/2", "γ/2π_MHz/T": -5.774, "Q_barn": -0.0256, "natural_abundance_percent": 0.038, "tests_on_radicals": {"with s-like spin": {"all_electron_a_in_HSE06_MHz": -275, "VASP's_error_percent": {"HSE06": 3, "r²SCAN": 15, "PBEsol": 6}}, "with pure p spin": {"all_electron_a_in_HSE06_MHz": -58.8, "VASP's_error_percent": {"HSE06": 5, "r²SCAN": 69, "PBEsol": 19}}, "VASP's_error_in_b_in_HSE06_percent": 2}}, "⁹¹Zr": {"I": "5/2", "γ/2π_MHz/T": -3.975, "Q_barn": -0.176, "natural_abundance_percent": 11.22, "tests_on_radicals": {"with pure d spin": {"all_electron_a_in_HSE06_MHz": 241, "VASP's_error_percent": {"HSE06": 16, "r²SCAN": 58}}, "with s-like spin": {"all_electron_a_in_HSE06_MHz": -255, "VASP's_error_percent": {"HSE06": -12, "r²SCAN": -9, "PBEsol": -10}}, "VASP's_error_in_b_in_HSE06_percent": 0}}}, "about_the_shells": "No symmetry was imposed on the runs. The approximate point group has those of the crystal's operations that keep the nearby atoms within 0.07 Å (0.2 Å in a flexible network, if its bonds match), and the main spins and their couplings within 15%, in HSE06 or on a mesh if one was run. Spins and tensors are averaged over it, since the supercell and its k-point often have less symmetry than the defect. Where they split like nuclei by more than that, the group found is too low. A shell is the nuclei of one element that lie about as far from the defect's middle and whose principal values match within about 5% of the largest, by symmetry or by chance. Its values are their mean, and its place, neighbours and axis are those of one of them. Only the defect's own atoms, those with the most spin and the most strongly coupled are given, and none that lies nearly as close to the defect's image in the next cell. The values are for one frozen structure, whose spin can be gathered on fewer atoms than ESR finds. A real centre that hops or tunnels between like distortions shows their average, and one on another of the host's sites may differ.", "approximate_point_group": "C1", "shells": [{"nucleus": "¹⁴N", "count": 1, "role": "the defect's own and the one with the most spin in HSE06", "place_Å": "-0.45 -0.90 0.82", "neighbours": "3 Zr at 2.13 to 2.20 Å", "spin_on_each_atom": {"HSE06": 0.855, "DD-PBE0": 0.846, "r²SCAN": 0.834, "PBEsol": 0.765}, "spin_in_its_sphere_in_HSE06": {"s": 0.016, "p": 0.516}, "isotropic_a_MHz": {"HSE06": 16.7, "DD-PBE0": 15.7, "r²SCAN": 40.5, "PBEsol": 13.1}, "core's_part_of_a_in_HSE06_MHz": -36.9, "axial_b_MHz": {"HSE06": 36.3, "DD-PBE0": 36.1, "r²SCAN": 36.2, "PBEsol": 32.4}, "principal_values_in_HSE06_MHz": [89.3, -19.9, -19.3], "axis_of_b_in_HSE06": "-0.55 0.69 0.47", "quadrupole_coupling_eQVzz/h_MHz": {"HSE06": 6.37, "DD-PBE0": 6.36, "r²SCAN": 6.27, "PBEsol": 5.97}, "η_in_HSE06": 0.01}, {"nucleus": "¹⁹F", "count": 1, "role": "the defect's own", "place_Å": "0.45 0.90 -0.82", "from_the_nearest_atom_with_the_most_spin_Å": 2.6, "neighbours": "3 Zr at 2.17 to 2.35 Å", "spin_on_each_atom": {"HSE06": 0.0, "DD-PBE0": 0.0, "r²SCAN": -0.001, "PBEsol": 0.0}, "isotropic_a_MHz": {"HSE06": -7.38, "DD-PBE0": -7.25, "r²SCAN": -8.87, "PBEsol": -7.8}, "core's_part_of_a_in_HSE06_MHz": -0.48, "axial_b_MHz": {"HSE06": -2.59, "DD-PBE0": -2.62, "r²SCAN": -2.58, "PBEsol": -2.73}, "principal_values_in_HSE06_MHz": [-12.6, -5.54, -4.04], "axis_of_b_in_HSE06": "0.82 -0.02 0.57"}, {"nucleus": "¹⁷O", "count": 1, "place_Å": "-0.06 -1.71 -1.76", "from_the_nearest_atom_with_the_most_spin_Å": 2.73, "neighbours": "3 Zr at 2.04 to 2.18 Å", "spin_on_each_atom": {"HSE06": 0.037, "DD-PBE0": 0.039, "r²SCAN": 0.042, "PBEsol": 0.052}, "spin_in_its_sphere_in_HSE06": {"s": 0.002, "p": 0.031}, "isotropic_a_MHz": {"HSE06": -14.3, "DD-PBE0": -14.0, "r²SCAN": -16.5, "PBEsol": -12.6}, "core's_part_of_a_in_HSE06_MHz": 5.1, "axial_b_MHz": {"HSE06": -6.31, "DD-PBE0": -6.52, "r²SCAN": -7.17, "PBEsol": -8.25}, "principal_values_in_HSE06_MHz": [-27.0, -8.19, -7.89], "axis_of_b_in_HSE06": "-0.12 -0.02 0.99", "quadrupole_coupling_eQVzz/h_MHz": {"HSE06": -0.78, "DD-PBE0": -0.77, "r²SCAN": -0.71, "PBEsol": -0.84}, "η_in_HSE06": 0.9}, {"nucleus": "¹⁷O", "count": 1, "place_Å": "0.05 1.65 1.85", "from_the_nearest_atom_with_the_most_spin_Å": 2.8, "neighbours": "3 Zr at 2.05 to 2.19 Å", "spin_on_each_atom": {"HSE06": 0.031, "DD-PBE0": 0.032, "r²SCAN": 0.035, "PBEsol": 0.044}, "spin_in_its_sphere_in_HSE06": {"s": 0.001, "p": 0.025}, "isotropic_a_MHz": {"HSE06": -9.61, "DD-PBE0": -9.35, "r²SCAN": -11.6, "PBEsol": -8.21}, "core's_part_of_a_in_HSE06_MHz": 4.13, "axial_b_MHz": {"HSE06": -5.15, "DD-PBE0": -5.35, "r²SCAN": -5.93, "PBEsol": -6.86}, "principal_values_in_HSE06_MHz": [-19.9, -4.6, -4.31], "axis_of_b_in_HSE06": "0.46 0.88 0.13", "quadrupole_coupling_eQVzz/h_MHz": {"HSE06": -0.74, "DD-PBE0": -0.72, "r²SCAN": -0.65, "PBEsol": -0.73}, "η_in_HSE06": 0.46}, {"nucleus": "⁹¹Zr", "count": 1, "place_Å": "-1.71 -2.46 1.60", "from_the_nearest_atom_with_the_most_spin_Å": 2.15, "neighbours": "6 O at 2.06 to 2.30 Å and 1 N at 2.15 Å", "spin_on_each_atom": {"HSE06": 0.006, "DD-PBE0": 0.006, "r²SCAN": 0.003, "PBEsol": 0.007}, "spin_in_its_sphere_in_HSE06": {"s": -0.002, "d": -0.001, "f": 0.001}, "isotropic_a_MHz": {"HSE06": 14.2, "DD-PBE0": 13.2, "r²SCAN": 14.2, "PBEsol": 11.6}, "axial_b_MHz": {"HSE06": -1.8, "DD-PBE0": -1.79, "r²SCAN": -1.7, "PBEsol": -1.7}, "principal_values_in_HSE06_MHz": [16.4, 15.6, 10.6], "axis_of_b_in_HSE06": "-0.43 0.64 0.64", "quadrupole_coupling_eQVzz/h_MHz": {"HSE06": -22.7, "DD-PBE0": -22.6, "r²SCAN": -22.3, "PBEsol": -22.1}, "η_in_HSE06": 0.39}, {"nucleus": "⁹¹Zr", "count": 1, "place_Å": "1.33 0.18 1.23", "from_the_nearest_atom_with_the_most_spin_Å": 2.13, "neighbours": "5 O at 2.05 to 2.22 Å, 1 N at 2.13 Å and 1 F at 2.35 Å", "spin_on_each_atom": {"HSE06": -0.005, "DD-PBE0": -0.005, "r²SCAN": -0.007, "PBEsol": -0.004}, "spin_in_its_sphere_in_HSE06": {"s": -0.003, "d": -0.007, "f": 0.001}, "isotropic_a_MHz": {"HSE06": 14.7, "DD-PBE0": 14.2, "r²SCAN": 15.8, "PBEsol": 12.3}, "axial_b_MHz": {"HSE06": -0.8, "DD-PBE0": -0.78, "r²SCAN": -0.69, "PBEsol": -0.65}, "principal_values_in_HSE06_MHz": [16.1, 15.0, 13.1], "axis_of_b_in_HSE06": "-0.31 0.76 0.58", "quadrupole_coupling_eQVzz/h_MHz": {"HSE06": -41.2, "DD-PBE0": -41.1, "r²SCAN": -40.0, "PBEsol": -40.5}, "η_in_HSE06": 0.95}, {"nucleus": "⁹¹Zr", "count": 1, "place_Å": "-1.38 -0.30 -1.08", "from_the_nearest_atom_with_the_most_spin_Å": 2.2, "neighbours": "5 O at 2.04 to 2.23 Å, 1 F at 2.20 Å and 1 N at 2.20 Å", "spin_on_each_atom": {"HSE06": -0.009, "DD-PBE0": -0.009, "r²SCAN": -0.011, "PBEsol": -0.008}, "spin_in_its_sphere_in_HSE06": {"s": -0.003, "p": -0.001, "d": -0.01, "f": 0.001}, "isotropic_a_MHz": {"HSE06": 10.9, "DD-PBE0": 10.3, "r²SCAN": 11.7, "PBEsol": 8.43}, "axial_b_MHz": {"HSE06": 0.56, "DD-PBE0": 0.53, "r²SCAN": 0.56, "PBEsol": 0.4}, "principal_values_in_HSE06_MHz": [12.0, 10.6, 10.0], "axis_of_b_in_HSE06": "0.37 -0.59 0.72", "quadrupole_coupling_eQVzz/h_MHz": {"HSE06": -37.4, "DD-PBE0": -37.3, "r²SCAN": -36.2, "PBEsol": -36.6}, "η_in_HSE06": 0.79}, {"nucleus": "¹⁷O", "count": 1, "place_Å": "0.03 -3.53 1.88", "from_the_nearest_atom_with_the_most_spin_Å": 2.87, "neighbours": "3 Zr at 2.06 to 2.15 Å", "spin_on_each_atom": {"HSE06": 0.02, "DD-PBE0": 0.021, "r²SCAN": 0.024, "PBEsol": 0.031}, "spin_in_its_sphere_in_HSE06": {"s": 0.001, "p": 0.016}, "isotropic_a_MHz": {"HSE06": -4.33, "DD-PBE0": -4.17, "r²SCAN": -5.72, "PBEsol": -3.38}, "core's_part_of_a_in_HSE06_MHz": 2.73, "axial_b_MHz": {"HSE06": -3.44, "DD-PBE0": -3.6, "r²SCAN": -4.09, "PBEsol": -4.88}, "principal_values_in_HSE06_MHz": [-11.2, -1.01, -0.78], "axis_of_b_in_HSE06": "0.29 0.80 -0.53", "quadrupole_coupling_eQVzz/h_MHz": {"HSE06": -0.5, "DD-PBE0": -0.46, "r²SCAN": -0.35, "PBEsol": -0.23}, "η_in_HSE06": 0.95}], "agreement_between_methods": {"about": "Each is against HSE06. The overlap is 1 − Σ|s − s′|/Σ(|s| + |s′|) over all atoms, and is 1 where their spins are the same. The counts and the mean are over the shells above that have a principal value of 5 MHz or more in HSE06, and the mean is of the changes' sizes, in the principal value whose axis lies nearest to that of HSE06's largest. DD-PBE0 has nearly HSE06's share of exact exchange in this host, so their agreement is little test.", "DD-PBE0": {"overlap_of_the_atoms'_spins": 0.99, "shells_with_the_same_sign_of_a": "8 of 8", "same_strongest_shell": true, "mean_change_in_the_largest_principal_value_percent": 2}, "r²SCAN": {"overlap_of_the_atoms'_spins": 0.97, "shells_with_the_same_sign_of_a": "8 of 8", "same_strongest_shell": true, "mean_change_in_the_largest_principal_value_percent": 13}, "PBEsol": {"overlap_of_the_atoms'_spins": 0.91, "shells_with_the_same_sign_of_a": "8 of 8", "same_strongest_shell": true, "mean_change_in_the_largest_principal_value_percent": 14}}, "host_crystal": {"space_group": "P2_1/c", "primitive_cell_Å": ["5.1534 0.0000 -0.0098", "0.0000 5.2249 0.0000", "-0.8617 0.0000 5.2606"], "supercell_matrix": [[-1, -2, -1], [1, -2, 1], [-2, 1, 1]], "nearest_image_Å": 12.5}, "run_times": ["a rough start in PBEsol or PBEsol+U, an HSE06 relaxation, and the couplings in HSE06 and then in the three other methods, in VASP (144 atoms): 7,008 s on 16 vCPUs (Intel Xeon)."]}